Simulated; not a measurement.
{"formula": "Cs2CeBr2Cl4", "space_group": "I4/mmm", "property": "effective masses", "method": {"name": "r²SCAN+rVV10 without spin–orbit coupling or phonons, as the bare bands' conductivity masses, averaged over each edge's carriers at 300 K", "program": "The DFT code and BoltzTraP2 26.3.1"}, "notes": ["A carrier's mass is the harmonic mean over directions.", "The distance to the next band is the least at one k-point, among the states within 0.1 eV of the edge.", "A density-of-states mass gives the effective density of states at 300 K, and can lie under the conductivity mass where a band isn't parabolic.", "Spin–orbit coupling splits a degenerate valence top, and can make the holes' density-of-states mass lighter.", "Values are capped at 50 mₑ. A heavier mass is only rough, and the interpolation's noise can make it far too light.", "Coordinates of k are in the reciprocal axes of the conventional cell.", "The remaining notes are on the crystal's structure and ground state.", "The gap of a halide in r²SCAN+rVV10 is typically 25 to 35% too narrow, by our tests."], "caution": "Some of these results are doubtful; see the notes after them.", "structure": {"cell": {"a": 7.586, "c": 10.575}, "sites": [["Cs", "4d", 0, 0.5, 0.25], ["Ce", "2a", 0, 0, 0], ["Br", "4e", 0, 0, 0.2622], ["Cl", "8h", 0.244, 0.244, 0]], "relaxed_in": "r²SCAN+rVV10", "starting_structure": "a calculated one from the Alexandria database"}, "values": {"electron_mass_mₑ": "over 50", "electron_masses_by_direction_mₑ": {"in the ab plane": "over 50", "along c": "over 50"}, "electron_density_of_states_mass_mₑ": 39, "effective_density_of_conduction_states_at_300_K_per_cm3": 6e+21, "conduction_bottom_at": "Γ", "distance_to_the_next_conduction_band_eV": 0.2, "hole_mass_mₑ": 2.0, "hole_masses_by_direction_mₑ": {"in the ab plane": 2.6, "along c": 1.4}, "hole_density_of_states_mass_mₑ": 4.8, "effective_density_of_valence_states_at_300_K_per_cm3": 2.7e+20, "valence_top_at": "Γ", "distance_to_the_next_valence_band_eV": 0.0}, "ground_state": {"method": "r²SCAN+rVV10", "program": "dft", "energy_above_hull_meV_per_atom": 7, "magnetic_order": "none"}, "notes_on_the_results": {"notes": ["Electrons, whose edge lies at Γ: 25000 mₑ in the ab plane and 28000 along c, with a harmonic mean of 26000. Their density-of-states mass, with all bands and valleys, is 38.7 mₑ. At the edge's own wavevector, the next band lies 0.22 eV higher. Among the states within 0.1 eV of the edge, that vertical distance falls to about 0.20 eV.", "Two bands meet at the valence top, to within 5 meV.", "HSE06 puts the conduction bottom at zone-boundary point k = (0.5, 0, 0.5), so the electrons' masses may differ from these.", "With spin–orbit coupling the conduction bottom is at a point near k = (0, 0, 0.67), so the electrons' masses may differ from these.", "The conduction band may be cerium's 4f, which r²SCAN misplaces."], "on_the_method": {"known_error": "We have no test on bands as narrow as its electrons', whose masses depend strongly on the functional, and whose real carriers often hop as small polarons."}}, "run_times": {"this_property": ["r²SCAN+rVV10 single point with band energies, 2 runs (9 atoms, 3×3×3 k-mesh): 12 s (bands at 11 k-points) and 15 s (bands at 27 k-points) on 4 vCPUs (AMD EPYC).", "r²SCAN+rVV10 single point with band energies, 4 runs (9 atoms, 3×3×3 k-mesh): from 13 s (bands at 150 k-points) to 23 s (bands at 238 k-points) on 16 vCPUs, summing to 68 s.", "BoltzTraP2, band interpolation and Boltzmann transport (9 atoms, 13 bands, 394 irreducible k-points): 14 s on 4 vCPUs (Intel Xeon).", "Together these used 21 vCPU-minutes."]}}